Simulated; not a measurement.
{"formula": "SbAs3", "space_group": "Pmm2", "property": "orbital make-up of the electronic states", "method": {"name": "r²SCAN, with Löwdin's projections of the states", "program": "our DFT code", "known_error": "In our tests on 61 crystals, our DFT code and VASP agreed within 0.05 eV on a centre and 1 point on a share nine times in ten, but another choice of orbitals often changes a share by 10 to 60% of itself, and typically moves a centre by 0.1 eV, or by 0.3 for an early metal's d and 0.7 for a metal's p."}, "notes": ["Our DFT code projects the states on free atoms' orbitals, made orthogonal by Löwdin's method, and our own script averages over energy, so counts and shares are approximate.", "A shell's centre is the mean energy of the middle 80% of its filled states, over all its element's atoms, and its marks are the means around their 10% and 90% points. Its count includes its share of the bonds, so a formally empty shell has one too.", "Energies are from the Fermi level, and states are counted down to −17 eV. A shell may have gaps between its marks, so its centre is a mean and needn't be a level. Weight in a distant band can pull a mark far out, and the centre too.", "Densities of states are of both spins, and are converged to about 5%, except beside narrow peaks and in dips. Those at the Fermi level are averaged over about 0.1 eV, so beside a steep edge they take in its tail.", "The rest of the states lies in shells that aren't named, such as most elements' outer s, or in no orbital, as between the atoms.", "These states are calculated without spin–orbit coupling, which would split Sb 5p."], "caution": "The crystal's structure or ground state is in some doubt; see the notes after the results.", "structure": {"cell": {"a": 3.829, "b": 5.694, "c": 4.47}, "sites": [["Sb", "1a", 0, 0, 0], ["As", "1b", 0, 0.5, 0.1276], ["As", "1c", 0.5, 0, 0.5926], ["As", "1d", 0.5, 0.5, 0.4913]], "relaxed_in": "r²SCAN", "starting_structure": "a calculated one from the Alexandria database"}, "values": {"filled_shells": {"Sb 5s": {"electrons_per_atom": 1.8, "centre_eV": -9.34, "lower_mark_eV": -13.0, "upper_mark_eV": -3.2}, "Sb 5p": {"electrons_per_atom": 2.9, "centre_eV": -3.94, "lower_mark_eV": -10.2, "upper_mark_eV": -1.2}, "As 4s": {"electrons_per_atom": 1.8, "centre_eV": -11.02, "lower_mark_eV": -13.8, "upper_mark_eV": -4.9}, "As 4p": {"electrons_per_atom": 3.3, "centre_eV": -3.73, "lower_mark_eV": -8.8, "upper_mark_eV": -1.3}}, "states_at_the_fermi_level_per_eV_per_atom": 0.081, "mean_states_per_eV_per_atom_in_ranges_from_the_fermi_level": {"−1.5 to 0 eV": 0.31, "−0.3 to 0 eV": 0.081, "0 to 0.3 eV": 0.063, "0 to 1.5 eV": 0.38}, "shares_at_the_fermi_level_percent": {"As 4p": 60, "Sb 5p": 19, "As 4s": 13, "Sb 5s": 4, "the rest": 3}, "states_at_the_fermi_level_per_eV_per_atom_of_its_element": {"Sb 5s": 0.014, "Sb 5p": 0.062, "As 4s": 0.014, "As 4p": 0.065}}, "ground_state": {"method": "r²SCAN", "program": "our DFT code", "energy_above_hull_meV_per_atom": 50, "magnetic_order": "none"}, "notes_on_the_results": {"notes": ["Within 1.5 eV of the Fermi level the density of states, per eV and atom and averaged over about 0.1 eV, is highest (0.72) at the upper end of that range. Within 1.5 eV of the Fermi level it is lowest (0.045) at +0.05 eV.", "The remaining notes are on the crystal's structure and ground state.", "Another structure of this formula, one from Alexandria in space group R-3m, whose strongest bonds, judged by their lengths, form layers, lies 33 meV per atom below the crystal."]}, "run_times": {"this_property": ["Our DFT code, r²SCAN single point with density of states (4 atoms, 432 k-points, 3,060-point k-mesh for the density of states): 1.9 min on 4 vCPUs (Intel Xeon)."]}}